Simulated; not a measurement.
{"material": "amorphous SiO₂/largely crystalline HfO₂ with an oxide layer of 75% Pa and 25% In", "family": "dipole layers between amorphous silica and largely crystalline hafnia", "design": {"dopant": "In", "codopant": "Pa", "share": 75}, "added_cations_1e14_per_cm2": {"In": 1.81, "Pa": 5.44}, "method": "Learned potentials made this structure. NEP89 quenched the two films, and PET-MAD relaxed them, and then, with every mass set to 25 u, melted the middle of the stack at 5000 K, held it at 3200 K for 4.5 ps, cooled it to 1400 K in 9 ps and then to 100 K, and relaxed it. r²SCAN at 500 eV (PAW, Γ point, dipole correction) then relaxed it for up to 12 steps, towards 0.12 eV/Å. Atoms tagged 0 stayed where the potentials put them, and those tagged 2 moved as one body. The undoped stacks' and crystalline oxides' values were calculated beforehand in the DFT code, with the same PAW files. A threshold shift is the vacuum step of a blank, which is the same stack with a layer of HfO₂, less this stack's.", "check_against_measurements": "This method missed its check: for six elements, differences between mean shifts were 0.32 V off, where 0.25 was allowed and predicting no change gives 0.44. That supports a large change's direction, and not its size. The other quantities are unchecked. No measured shift was compared for In. No measured shift was compared for Pa.", "limits": "There is no silicon channel, gate metal or fixed charge, and the layer was put at the interface by hand. The potentials have no explicit long-range electrostatics. PET-MAD's energies favour large dipoles more than r²SCAN's do, so it probably exaggerates differences between layers. The slab's free faces can set its gap. The melt's height is fixed by an assumed volume for each oxide, which the added thickness mostly repeats.", "note": "This is one small glass. Its step scatters from glass to glass by 0.6 to 1.2 V, depending on the layer, so only the mean of many is a prediction. A state's shares are as the DFT code divides it among the atoms, and another division would give other shares.", "zero_of_the_shifts": "The blank only adds HfO₂ to HfO₂, which should shift nothing, yet its vacuum step lies 0.26 ± 0.05 V from that of the stack with no layer, for an unknown cause. So the zero of these shifts is unsure by about that much, and those from the blank were mostly more negative than the measured ones. This layer's mean shift is negative from the blank and positive from the stack with no layer, so the calculation doesn't show which way it moves a threshold.", "threshold_shift_of_all_cells_V": {"mean": -0.176, "standard_error": 0.06, "cells": 127, "mean_from_the_stack_with_no_layer": 0.085}, "r2SCAN": {"vacuum_step_hafnia_less_silica_eV": -1.109, "slab_gap_eV": 2.454, "highest_filled_state_shares": {"Si": 0.0, "O": 0.94, "Hf": 0.03, "In": 0.01, "Pa": 0.03}, "lowest_empty_state_shares": {"Si": 0.0, "O": 0.1, "Hf": 0.0, "In": 0.0, "Pa": 0.9}, "threshold_shift_V": -0.732, "largest_force_left_eV_per_angstrom": 0.105, "dopants": {"In": {"effective_coordination_number": 4.74, "oxygen_bond_angstrom": 2.126, "share_of_its_oxygens_on_Si": 0.22, "share_of_its_oxygens_on_Hf": 0.89}, "Pa": {"effective_coordination_number": 5.82, "oxygen_bond_angstrom": 2.198, "share_of_its_oxygens_on_Si": 0.41, "share_of_its_oxygens_on_Hf": 0.59}}, "Si_O_Si_bridges": 40, "oxygens_on_one_Si": 16, "O_O_bonds": 0}, "structure_from_the_learned_potentials": {"cell_angstrom": [10.5, 10.5, 30.0], "elements": "Si O O O O Si Si O O O Si O Si O O Si Si O Si Si O O O O O O O Si O O Si O O O O O O O Si O Si Si O O Si O Si O O O O Si O O O O Si O O O Si O O Si O O Si O O Si Si Si O O O O Hf O O Hf Hf O O O O O Hf O O O O O Hf O O O Hf O O O O O O Hf O O Hf Hf Hf O O O O O Hf O O Hf Hf Hf O O Hf O O Hf O O O O Hf Hf O O Hf O Hf O Hf Hf O Hf Hf O O O O In O Pa In O Pa Pa O O O Pa O O O O Pa O O O O O Pa O", "tags": "11111010010010001101010101001101001111001001101010010010000111100101101111211121121112111212112221221111212212122111111222222121212211222212222211111111111111111111111111", "positions_angstrom": [[7.994, 8.194, 15.424], [6.685, 7.554, 14.552], [2.572, 9.354, 12.088], [5.82, 3.55, 13.618], [5.21, 7.111, 12.307], [1.683, 9.349, 6.217], [9.772, 7.528, 10.536], [3.358, 4.165, 8.812], [4.925, 0.256, 5.974], [8.874, 6.278, 11.146], [9.61, 0.079, 6.401], [5.833, 0.377, 8.441], [3.007, 2.254, 11.927], [0.012, 7.313, 9.093], [5.95, 8.423, 5.645], [5.747, 9.278, 8.711], [8.414, 2.562, 10.305], [1.722, 1.265, 12.164], [7.364, 8.308, 6.489], [5.248, 2.064, 13.984], [2.105, 6.207, 8.06], [0.46, 5.436, 13.033], [8.967, 1.576, 6.223], [4.439, 1.987, 15.331], [4.511, 8.769, 7.766], [5.466, 8.65, 10.17], [7.072, 8.589, 8.072], [4.584, 9.181, 6.172], [7.627, 3.966, 10.48], [8.86, 8.856, 10.735], [1.116, 0.447, 8.522], [4.331, 1.668, 12.688], [8.209, 4.13, 6.913], [3.106, 8.949, 5.494], [6.267, 6.081, 10.302], [2.574, 6.901, 12.919], [9.837, 2.771, 11.075], [6.402, 9.371, 12.705], [8.014, 2.541, 7.145], [8.266, 6.064, 8.814], [5.13, 7.12, 10.68], [0.682, 6.831, 7.688], [0.907, 7.991, 6.61], [0.015, 10.06, 12.629], [5.624, 8.181, 13.447], [1.533, 2.036, 8.507], [8.009, 1.647, 15.012], [8.243, 2.182, 8.717], [1.663, 5.395, 10.652], [2.145, 10.183, 7.529], [6.48, 2.259, 6.737], [1.321, 10.296, 11.658], [10.131, 0.107, 7.958], [10.202, 5.732, 7.032], [2.264, 3.531, 12.59], [7.892, 6.78, 6.32], [8.597, 5.654, 7.264], [3.987, 2.076, 7.547], [8.492, 9.428, 6.081], [0.536, 7.59, 11.548], [1.376, 6.279, 12.022], [3.791, 6.543, 10.007], [7.692, 1.299, 11.053], [5.31, 1.259, 7.178], [0.48, 10.253, 5.523], [3.38, 2.161, 10.315], [3.064, 2.584, 8.745], [1.134, 10.336, 10.044], [3.833, 7.606, 17.613], [2.675, 5.5, 9.38], [2.741, 8.437, 13.41], [7.753, 5.538, 10.239], [10.471, 7.135, 18.269], [1.436, 1.478, 18.342], [1.991, 9.194, 22.693], [0.112, 10.477, 20.797], [4.096, 9.156, 18.983], [4.206, 8.605, 14.121], [8.99, 9.194, 22.691], [10.39, 9.062, 19.054], [1.971, 7.013, 20.518], [3.742, 8.868, 24.505], [3.359, 10.142, 17.267], [5.891, 8.097, 19.342], [7.282, 2.674, 20.529], [1.987, 1.221, 22.491], [0.046, 10.256, 15.056], [8.514, 8.165, 19.618], [3.104, 3.642, 17.585], [5.49, 3.942, 22.691], [7.242, 0.135, 20.733], [8.991, 3.946, 22.694], [5.31, 6.42, 20.365], [9.036, 0.056, 18.786], [3.74, 1.175, 24.445], [0.239, 6.427, 24.456], [3.742, 10.307, 22.975], [5.078, 5.279, 15.774], [7.241, 6.426, 24.451], [1.992, 3.946, 22.69], [0.478, 2.457, 20.509], [3.654, 5.225, 20.931], [3.829, 10.49, 20.754], [5.53, 1.475, 20.282], [0.243, 3.616, 24.504], [7.195, 5.606, 20.802], [5.49, 7.722, 24.081], [0.24, 10.309, 22.976], [8.99, 1.48, 20.314], [7.239, 3.616, 24.506], [0.437, 5.31, 20.84], [0.24, 8.87, 24.504], [8.988, 1.222, 22.494], [8.678, 9.334, 14.431], [3.729, 5.547, 17.214], [0.196, 7.856, 20.755], [3.414, 2.361, 20.226], [7.262, 9.457, 18.736], [9.166, 6.442, 20.378], [8.99, 7.722, 24.082], [8.992, 6.473, 22.497], [3.742, 6.426, 24.453], [5.49, 2.47, 24.081], [5.488, 1.221, 22.495], [0.24, 1.176, 24.448], [1.934, 0.793, 20.283], [7.239, 8.867, 24.506], [5.283, 5.369, 18.651], [5.488, 6.469, 22.498], [8.868, 5.158, 18.887], [8.991, 2.471, 24.08], [1.99, 7.723, 24.085], [6.673, 1.117, 14.169], [5.659, 2.657, 18.58], [0.241, 5.061, 22.982], [5.492, 9.192, 22.689], [3.741, 5.06, 22.98], [7.241, 1.175, 24.452], [10.409, 2.27, 17.105], [7.241, 5.058, 22.979], [1.989, 6.473, 22.5], [1.991, 2.471, 24.077], [7.242, 10.309, 22.978], [3.74, 3.617, 24.505], [7.455, 2.912, 15.828], [8.614, 4.24, 13.535], [1.945, 9.215, 19.362], [3.101, 1.633, 16.779], [9.15, 1.521, 13.774], [8.263, 10.228, 12.292], [2.226, 8.439, 16.59], [9.119, 7.032, 15.455], [7.179, 3.969, 18.566], [10.282, 5.69, 16.771], [1.854, 6.276, 16.263], [0.48, 4.024, 18.027], [3.778, 7.811, 20.592], [10.485, 3.423, 13.119], [8.883, 2.506, 18.465], [7.516, 8.816, 16.823], [1.695, 8.935, 14.567], [10.344, 3.754, 15.612], [1.956, 3.854, 19.646], [9.016, 0.92, 16.108], [1.134, 1.334, 15.606], [7.741, 5.266, 16.702], [2.311, 5.859, 18.899], [0.316, 9.367, 16.841], [6.911, 4.855, 14.837], [5.56, 0.108, 18.759]]}, "structure_after_r2SCAN": {"cell_angstrom": [10.5, 10.5, 30.0], "elements": "Si O O O O Si Si O O O Si O Si O O Si Si O Si Si O O O O O O O Si O O Si O O O O O O O Si O Si Si O O Si O Si O O O O Si O O O O Si O O O Si O O Si O O Si O O Si Si Si O O O O Hf O O Hf Hf O O O O O Hf O O O O O Hf O O O Hf O O O O O O Hf O O Hf Hf Hf O O O O O Hf O O Hf Hf Hf O O Hf O O Hf O O O O Hf Hf O O Hf O Hf O Hf Hf O Hf Hf O O O O In O Pa In O Pa Pa O O O Pa O O O O Pa O O O O O Pa O", "tags": "11111010010010001101010101001101001111001001101010010010000111100101101111211121121112111212112221221111212212122111111222222121212211222212222211111111111111111111111111", "positions_angstrom": [[8.157, 8.075, 15.163], [6.875, 7.377, 14.317], [2.701, 9.278, 11.916], [6.028, 3.285, 13.294], [5.369, 6.936, 12.196], [1.683, 9.349, 6.217], [9.764, 7.537, 10.518], [3.358, 4.165, 8.812], [4.925, 0.256, 5.974], [8.71, 6.414, 11.146], [9.61, 0.079, 6.401], [5.833, 0.377, 8.441], [3.145, 2.146, 11.854], [0.012, 7.313, 9.093], [5.95, 8.423, 5.645], [5.747, 9.278, 8.711], [8.426, 2.548, 10.294], [1.82, 1.206, 12.101], [7.364, 8.308, 6.489], [5.427, 1.85, 13.759], [2.105, 6.207, 8.06], [0.572, 5.308, 13.008], [8.967, 1.576, 6.223], [4.668, 1.842, 15.131], [4.511, 8.769, 7.766], [5.474, 8.59, 10.144], [7.072, 8.589, 8.072], [4.584, 9.181, 6.172], [7.715, 3.983, 10.506], [8.976, 8.948, 10.623], [1.116, 0.447, 8.522], [4.439, 1.419, 12.536], [8.209, 4.13, 6.913], [3.106, 8.949, 5.494], [6.173, 5.941, 10.087], [2.688, 6.815, 12.751], [9.892, 2.619, 10.998], [6.573, 9.228, 12.519], [8.014, 2.541, 7.145], [8.266, 6.064, 8.814], [5.143, 7.044, 10.586], [0.682, 6.831, 7.688], [0.907, 7.991, 6.61], [0.15, 9.973, 12.564], [5.79, 8.058, 13.276], [1.533, 2.036, 8.507], [8.139, 1.506, 14.851], [8.243, 2.182, 8.717], [1.626, 5.324, 10.608], [2.145, 10.183, 7.529], [6.48, 2.259, 6.737], [1.431, 10.233, 11.591], [10.131, 0.107, 7.958], [10.202, 5.732, 7.032], [2.471, 3.448, 12.52], [7.892, 6.78, 6.32], [8.597, 5.654, 7.264], [3.987, 2.076, 7.547], [8.492, 9.428, 6.081], [0.501, 7.496, 11.567], [1.402, 6.208, 11.98], [3.735, 6.564, 10.015], [7.622, 1.335, 11.039], [5.31, 1.259, 7.178], [0.48, 10.253, 5.523], [3.468, 2.083, 10.248], [3.064, 2.584, 8.745], [1.16, 10.29, 10.005], [4.032, 7.363, 17.218], [2.675, 5.5, 9.38], [2.902, 8.347, 13.225], [7.71, 5.544, 10.204], [10.868, 6.892, 18.053], [1.658, 1.28, 17.981], [2.199, 8.894, 22.232], [0.319, 10.251, 20.362], [4.306, 8.889, 18.612], [4.374, 8.517, 13.92], [9.197, 8.894, 22.23], [10.537, 8.863, 18.715], [2.072, 6.844, 20.06], [3.949, 8.568, 24.045], [3.514, 9.904, 16.96], [6.088, 7.865, 18.991], [7.474, 2.433, 20.09], [2.195, 0.922, 22.03], [0.192, 10.08, 14.796], [8.72, 7.894, 19.112], [3.294, 3.424, 17.256], [5.698, 3.643, 22.231], [7.433, -0.131, 20.33], [9.199, 3.646, 22.234], [5.489, 6.141, 19.917], [9.204, -0.122, 18.426], [3.948, 0.875, 23.985], [0.447, 6.128, 23.995], [3.95, 10.007, 22.514], [5.179, 5.097, 15.294], [7.448, 6.126, 23.99], [2.199, 3.646, 22.229], [0.7, 2.237, 20.095], [3.933, 4.827, 20.474], [4.028, 10.197, 20.336], [5.707, 1.26, 19.858], [0.451, 3.316, 24.044], [7.41, 5.302, 20.278], [5.698, 7.422, 23.621], [0.447, 10.009, 22.515], [9.213, 1.294, 19.919], [7.447, 3.316, 24.046], [0.655, 5.076, 20.365], [0.447, 8.57, 24.044], [9.196, 0.922, 22.034], [8.768, 9.247, 14.168], [3.89, 5.331, 16.8], [0.31, 7.664, 20.461], [3.63, 2.068, 19.81], [7.431, 9.275, 18.436], [9.383, 6.197, 19.924], [9.197, 7.422, 23.621], [9.199, 6.174, 22.036], [3.95, 6.126, 23.993], [5.698, 2.171, 23.62], [5.696, 0.921, 22.034], [0.448, 0.876, 23.987], [2.158, 0.537, 19.886], [7.446, 8.568, 24.045], [5.532, 5.16, 18.152], [5.696, 6.169, 22.037], [9.095, 5.025, 18.328], [9.198, 2.171, 23.62], [2.197, 7.423, 23.624], [6.841, 0.891, 13.984], [5.836, 2.458, 18.188], [0.448, 4.761, 22.521], [5.699, 8.893, 22.228], [3.949, 4.76, 22.519], [7.449, 0.875, 23.991], [10.639, 2.095, 16.808], [7.449, 4.758, 22.519], [2.197, 6.174, 22.04], [2.198, 2.171, 23.616], [7.449, 10.009, 22.517], [3.948, 3.317, 24.044], [7.54, 2.778, 15.602], [8.77, 4.098, 13.299], [2.13, 8.902, 19.0], [3.301, 1.389, 16.495], [9.241, 1.433, 13.58], [8.346, 10.256, 12.172], [2.325, 8.205, 16.375], [9.388, 7.038, 15.269], [7.356, 3.755, 18.136], [10.422, 5.517, 16.479], [1.978, 6.055, 15.932], [0.727, 3.854, 17.628], [3.952, 7.49, 20.181], [10.663, 3.271, 13.017], [9.097, 2.375, 18.11], [7.605, 8.718, 16.504], [1.847, 8.803, 14.37], [10.488, 3.516, 15.271], [2.229, 3.639, 19.281], [9.18, 0.768, 15.882], [1.306, 1.142, 15.28], [7.928, 5.13, 16.215], [2.598, 5.603, 18.534], [0.451, 9.187, 16.595], [7.023, 4.727, 14.431], [5.724, -0.111, 18.356]]}, "run_times": ["melt and quench of 2 cells with the learned potential PET-MAD, 64 runs (170 atoms): 4,447 to 6,312 s each on 4 vCPUs (AMD EPYC).", "r²SCAN relaxation, 128 runs (170 atoms): 335 to 3,341 s each on 16 vCPUs (AMD EPYC, Intel Xeon).", "HSE06 single point, 4 runs (170 atoms): 583 to 734 s each on 16 vCPUs (AMD EPYC)."]}